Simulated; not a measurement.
{"material": "amorphous Y₀.₇Hf₀.₃O₁.₂N₀.₃ on GaN", "family": "amorphous insulators on GaN and silicon carbide", "design": {"channel": "GaN", "host": "Y", "guest": "Hf", "share": 0.3, "nitrogen": 0.2}, "what": "one periodic stack of amorphous Y₀.₇Hf₀.₃O₁.₂N₀.₃ and GaN(0001), with two interfaces", "formula": "Ga120Hf13Y30H18N134O59", "method": "Quenched from the melt with the learned potential PET-MAD, and partly relaxed in r²SCAN with the channel's inner planes held. The barriers use this stack's line-up, HSE06 edges for the channel, and dielectric-dependent PBE0 edges for the vibrating glass. The channel is two mirrored halves, whose backs are capped with hydrogen and face each other across a gap.", "check_against_measurements": {"summary": "Barriers for holes were compared with 18 photoemission values from three groups, mostly of simple oxides on GaN. A change of insulator within one group's values was 0.63 eV off, against 1.03 eV for predicting no change, but among the metal oxides alone it was hardly better than predicting no change. Barriers for electrons failed the same check (1.6 eV off, no better than no change), and oxynitrides, the interface's own dipole and the other properties are unchecked.", "properties": {"barrier for holes": {"bar": "missed, with an error in a change of 0.63 eV, where 0.5 was allowed and predicting no change gives 1.03", "least_change_taken_as_resolved": "0.65 eV"}}, "failed": {"barrier for electrons": "an error in a change of 1.63 eV, against a bar of 0.50 and 1.60 for predicting no change"}}, "known_limit": "Against 12 measured cases on GaN and SiC, ten of this method's conduction edges were within about 0.8 eV, as often high as low. MgO's was about 3 eV too low, and that of an oxide of Al and Ti 1.5 eV too high. So a change in the barrier for electrons between insulators was no better than predicting none.", "caveats": ["By our own rule, a cell is partly crystallised if its cations' strongest Bragg peak is over half a perfect crystal's. Glassy ones have 0.15 to 0.4 of it, and some lie between.", "The hybrid's gaps of these glasses can miss those of real films by about 2 eV either way. Silica's is 9.9 eV against a measured 8.9 (Afanas'ev and Stesmans, 2000), and MgO's barriers on GaN are 2.3 eV for holes and 0.1 for electrons, against a measured 1.2 and 2.8 (Supardan and colleagues, 2019)."], "quench_ps": 13.8, "partly_crystallised": false, "strongest_bragg_peak_of_the_cations": 0.336, "barriers_ev": {"electrons": 1.333, "holes": -0.052}, "r2scan_gap_at_one_k_point_ev": 1.577, "largest_force_left_ev_angstrom": 0.34, "structure_from_learned_potential": {"lattice_angstrom": [[9.567, 5.524, 0.0], [-9.567, 5.524, 0.0], [0.0, 0.0, 47.776]], "sites_fractional": [["Ga", 0.0023, 0.5033, 0.5857], ["Ga", 0.1689, 0.8338, 0.587], ["Ga", 0.9993, 0.9999, 0.5912], ["Ga", 0.1683, 0.3347, 0.5789], ["Ga", 0.3341, 0.6695, 0.585], ["Ga", 0.3344, 0.1633, 0.5872], ["Ga", 0.4987, 0.4993, 0.5856], ["Ga", 0.6654, 0.8274, 0.5902], ["Ga", 0.4982, 0.9985, 0.5853], ["Ga", 0.6638, 0.3319, 0.587], ["Ga", 0.8334, 0.6649, 0.5886], ["Ga", 0.8354, 0.168, 0.5893], ["N", 0.1675, 0.6681, 0.5724], ["N", 0.3323, 0.9993, 0.5725], ["N", 0.1653, 0.1644, 0.575], ["N", 0.3333, 0.5018, 0.5719], ["N", 0.5039, 0.8332, 0.5734], ["N", 0.4968, 0.3314, 0.5733], ["N", 0.6678, 0.6652, 0.574], ["N", 0.8332, 0.9988, 0.5759], ["N", 0.6695, 0.1673, 0.5742], ["N", 0.8328, 0.4994, 0.5738], ["N", 0.0004, 0.8355, 0.5755], ["N", 0.9994, 0.3329, 0.5737], ["Ga", 0.1669, 0.6674, 0.5322], ["Ga", 0.3331, 0.9995, 0.5323], ["Ga", 0.1661, 0.1633, 0.5325], ["Ga", 0.3352, 0.502, 0.5311], ["Ga", 0.5018, 0.8338, 0.5328], ["Ga", 0.4998, 0.3328, 0.5327], ["Ga", 0.6678, 0.6676, 0.5332], ["Ga", 0.8331, 0.9993, 0.5344], ["Ga", 0.6674, 0.167, 0.5332], ["Ga", 0.8326, 0.5004, 0.533], ["Ga", 0.9998, 0.8336, 0.5339], ["Ga", 0.9974, 0.3328, 0.532], ["N", 0.0, 0.5, 0.5195], ["N", 0.1667, 0.8333, 0.5195], ["N", 0.0, 0.0, 0.5195], ["N", 0.1667, 0.3333, 0.5195], ["N", 0.3333, 0.6667, 0.5195], ["N", 0.3333, 0.1667, 0.5195], ["N", 0.5, 0.5, 0.5195], ["N", 0.6667, 0.8333, 0.5195], ["N", 0.5, 0.0, 0.5195], ["N", 0.6667, 0.3333, 0.5195], ["N", 0.8333, 0.6667, 0.5195], ["N", 0.8333, 0.1667, 0.5195], ["Ga", 0.0, 0.5, 0.4786], ["Ga", 0.1667, 0.8333, 0.4786], ["Ga", 0.0, 0.0, 0.4786], ["Ga", 0.1667, 0.3333, 0.4786], ["Ga", 0.3333, 0.6667, 0.4786], ["Ga", 0.3333, 0.1667, 0.4786], ["Ga", 0.5, 0.5, 0.4786], ["Ga", 0.6667, 0.8333, 0.4786], ["Ga", 0.5, 0.0, 0.4786], ["Ga", 0.6667, 0.3333, 0.4786], ["Ga", 0.8333, 0.6667, 0.4786], ["Ga", 0.8333, 0.1667, 0.4786], ["N", 0.1667, 0.6667, 0.4652], ["N", 0.3333, 1.0, 0.4652], ["N", 0.1667, 0.1667, 0.4652], ["N", 0.3333, 0.5, 0.4652], ["N", 0.5, 0.8333, 0.4652], ["N", 0.5, 0.3333, 0.4652], ["N", 0.6667, 0.6667, 0.4652], ["N", 0.8333, 1.0, 0.4652], ["N", 0.6667, 0.1667, 0.4652], ["N", 0.8333, 0.5, 0.4652], ["N", 0.0, 0.8333, 0.4652], ["N", 1.0, 0.3333, 0.4652], ["Ga", 0.1667, 0.6667, 0.4242], ["Ga", 0.3333, 1.0, 0.4242], ["Ga", 0.1667, 0.1667, 0.4242], ["Ga", 0.3333, 0.5, 0.4242], ["Ga", 0.5, 0.8333, 0.4242], ["Ga", 0.5, 0.3333, 0.4242], ["Ga", 0.6667, 0.6667, 0.4242], ["Ga", 0.8333, 1.0, 0.4242], ["Ga", 0.6667, 0.1667, 0.4242], ["Ga", 0.8333, 0.5, 0.4242], ["Ga", 0.0, 0.8333, 0.4242], ["Ga", 1.0, 0.3333, 0.4242], ["N", 0.0, 0.5, 0.4108], ["N", 0.1667, 0.8333, 0.4108], ["N", 0.0, 0.0, 0.4108], ["N", 0.1667, 0.3333, 0.4108], ["N", 0.3333, 0.6667, 0.4108], ["N", 0.3333, 0.1667, 0.4108], ["N", 0.5, 0.5, 0.4108], ["N", 0.6667, 0.8333, 0.4108], ["N", 0.5, 0.0, 0.4108], ["N", 0.6667, 0.3333, 0.4108], ["N", 0.8333, 0.6667, 0.4108], ["N", 0.8333, 0.1667, 0.4108], ["Ga", 0.0, 0.5, 0.3698], ["Ga", 0.1667, 0.8333, 0.3698], ["Ga", 0.0, 0.0, 0.3698], ["Ga", 0.1667, 0.3333, 0.3698], ["Ga", 0.3333, 0.6667, 0.3698], ["Ga", 0.3333, 0.1667, 0.3698], ["Ga", 0.5, 0.5, 0.3698], ["Ga", 0.6667, 0.8333, 0.3698], ["Ga", 0.5, 0.0, 0.3698], ["Ga", 0.6667, 0.3333, 0.3698], ["Ga", 0.8333, 0.6667, 0.3698], ["Ga", 0.8333, 0.1667, 0.3698], ["N", 0.1667, 0.6667, 0.3564], ["N", 0.3333, 1.0, 0.3564], ["N", 0.1667, 0.1667, 0.3564], ["N", 0.3333, 0.5, 0.3564], ["N", 0.5, 0.8333, 0.3564], ["N", 0.5, 0.3333, 0.3564], ["N", 0.6667, 0.6667, 0.3564], ["N", 0.8333, 1.0, 0.3564], ["N", 0.6667, 0.1667, 0.3564], ["N", 0.8333, 0.5, 0.3564], ["N", 0.0, 0.8333, 0.3564], ["N", 1.0, 0.3333, 0.3564], ["H", 0.3333, 1.0, 0.3351], ["H", 0.1667, 0.1667, 0.3351], ["H", 0.3333, 0.5, 0.3351], ["H", 0.5, 0.8333, 0.3351], ["H", 0.6667, 0.6667, 0.3351], ["H", 0.6667, 0.1667, 0.3351], ["H", 0.8333, 0.5, 0.3351], ["H", 0.0, 0.8333, 0.3351], ["H", 1.0, 0.3333, 0.3351], ["Ga", 0.0039, 0.5067, 0.0044], ["Ga", 0.1657, 0.8377, 0.9978], ["Ga", 0.9972, 0.9976, 0.997], ["Ga", 0.1477, 0.3186, 0.0001], ["Ga", 0.3272, 0.6628, 0.9985], ["Ga", 0.329, 0.1702, 0.9987], ["Ga", 0.497, 0.5029, 0.0003], ["Ga", 0.6716, 0.8381, 0.9932], ["Ga", 0.5022, 0.0003, 0.0067], ["Ga", 0.6651, 0.3321, 0.0015], ["Ga", 0.831, 0.6635, 0.0016], ["Ga", 0.8604, 0.1816, 0.0001], ["N", 0.1718, 0.677, 0.0137], ["N", 0.3354, 0.004, 0.0129], ["N", 0.16, 0.1601, 0.0139], ["N", 0.323, 0.4933, 0.0119], ["N", 0.5004, 0.8299, 0.0111], ["N", 0.4998, 0.3351, 0.0133], ["N", 0.6656, 0.6716, 0.0124], ["N", 0.8323, 0.0, 0.0117], ["N", 0.6753, 0.1673, 0.0118], ["N", 0.8304, 0.4974, 0.0149], ["N", 0.9992, 0.8334, 0.0126], ["N", 0.0026, 0.3446, 0.018], ["Ga", 0.1684, 0.6691, 0.0545], ["Ga", 0.3315, 0.0005, 0.0545], ["Ga", 0.165, 0.1653, 0.0542], ["Ga", 0.3309, 0.4983, 0.0536], ["Ga", 0.501, 0.8305, 0.0539], ["Ga", 0.4993, 0.3336, 0.0542], ["Ga", 0.6666, 0.6681, 0.0536], ["Ga", 0.8332, 0.9988, 0.0531], ["Ga", 0.6702, 0.1686, 0.0547], ["Ga", 0.833, 0.5, 0.0553], ["Ga", 0.0004, 0.8344, 0.0538], ["Ga", 0.0006, 0.3341, 0.0568], ["N", 0.0, 0.5, 0.0678], ["N", 0.1667, 0.8333, 0.0678], ["N", 0.0, 0.0, 0.0678], ["N", 0.1667, 0.3333, 0.0678], ["N", 0.3333, 0.6667, 0.0678], ["N", 0.3333, 0.1667, 0.0678], ["N", 0.5, 0.5, 0.0678], ["N", 0.6667, 0.8333, 0.0678], ["N", 0.5, 0.0, 0.0678], ["N", 0.6667, 0.3333, 0.0678], ["N", 0.8333, 0.6667, 0.0678], ["N", 0.8333, 0.1667, 0.0678], ["Ga", 0.0, 0.5, 0.1087], ["Ga", 0.1667, 0.8333, 0.1087], ["Ga", 0.0, 0.0, 0.1087], ["Ga", 0.1667, 0.3333, 0.1087], ["Ga", 0.3333, 0.6667, 0.1087], ["Ga", 0.3333, 0.1667, 0.1087], ["Ga", 0.5, 0.5, 0.1087], ["Ga", 0.6667, 0.8333, 0.1087], ["Ga", 0.5, 0.0, 0.1087], ["Ga", 0.6667, 0.3333, 0.1087], ["Ga", 0.8333, 0.6667, 0.1087], ["Ga", 0.8333, 0.1667, 0.1087], ["N", 0.1667, 0.6667, 0.1221], ["N", 0.3333, 1.0, 0.1221], ["N", 0.1667, 0.1667, 0.1221], ["N", 0.3333, 0.5, 0.1221], ["N", 0.5, 0.8333, 0.1221], ["N", 0.5, 0.3333, 0.1221], ["N", 0.6667, 0.6667, 0.1221], ["N", 0.8333, 1.0, 0.1221], ["N", 0.6667, 0.1667, 0.1221], ["N", 0.8333, 0.5, 0.1221], ["N", 0.0, 0.8333, 0.1221], ["N", 1.0, 0.3333, 0.1221], ["Ga", 0.1667, 0.6667, 0.1631], ["Ga", 0.3333, 1.0, 0.1631], ["Ga", 0.1667, 0.1667, 0.1631], ["Ga", 0.3333, 0.5, 0.1631], ["Ga", 0.5, 0.8333, 0.1631], ["Ga", 0.5, 0.3333, 0.1631], ["Ga", 0.6667, 0.6667, 0.1631], ["Ga", 0.8333, 1.0, 0.1631], ["Ga", 0.6667, 0.1667, 0.1631], ["Ga", 0.8333, 0.5, 0.1631], ["Ga", 0.0, 0.8333, 0.1631], ["Ga", 1.0, 0.3333, 0.1631], ["N", 0.0, 0.5, 0.1765], ["N", 0.1667, 0.8333, 0.1765], ["N", 0.0, 0.0, 0.1765], ["N", 0.1667, 0.3333, 0.1765], ["N", 0.3333, 0.6667, 0.1765], ["N", 0.3333, 0.1667, 0.1765], ["N", 0.5, 0.5, 0.1765], ["N", 0.6667, 0.8333, 0.1765], ["N", 0.5, 0.0, 0.1765], ["N", 0.6667, 0.3333, 0.1765], ["N", 0.8333, 0.6667, 0.1765], ["N", 0.8333, 0.1667, 0.1765], ["Ga", 0.0, 0.5, 0.2174], ["Ga", 0.1667, 0.8333, 0.2174], ["Ga", 0.0, 0.0, 0.2174], ["Ga", 0.1667, 0.3333, 0.2174], ["Ga", 0.3333, 0.6667, 0.2174], ["Ga", 0.3333, 0.1667, 0.2174], ["Ga", 0.5, 0.5, 0.2174], ["Ga", 0.6667, 0.8333, 0.2174], ["Ga", 0.5, 0.0, 0.2174], ["Ga", 0.6667, 0.3333, 0.2174], ["Ga", 0.8333, 0.6667, 0.2174], ["Ga", 0.8333, 0.1667, 0.2174], ["N", 0.1667, 0.6667, 0.2308], ["N", 0.3333, 1.0, 0.2308], ["N", 0.1667, 0.1667, 0.2308], ["N", 0.3333, 0.5, 0.2308], ["N", 0.5, 0.8333, 0.2308], ["N", 0.5, 0.3333, 0.2308], ["N", 0.6667, 0.6667, 0.2308], ["N", 0.8333, 1.0, 0.2308], ["N", 0.6667, 0.1667, 0.2308], ["N", 0.8333, 0.5, 0.2308], ["N", 0.0, 0.8333, 0.2308], ["N", 1.0, 0.3333, 0.2308], ["H", 0.3333, 1.0, 0.2522], ["H", 0.1667, 0.1667, 0.2522], ["H", 0.3333, 0.5, 0.2522], ["H", 0.5, 0.8333, 0.2522], ["H", 0.6667, 0.6667, 0.2522], ["H", 0.6667, 0.1667, 0.2522], ["H", 0.8333, 0.5, 0.2522], ["H", 0.0, 0.8333, 0.2522], ["H", 1.0, 0.3333, 0.2522], ["Hf", 0.4751, 0.6454, 0.6496], ["Y", 0.2715, 0.4693, 0.7119], ["Y", 0.8254, 0.3795, 0.7641], ["O", 0.4189, 0.4138, 0.7316], ["Hf", 0.6361, 0.4877, 0.8787], ["O", 0.788, 0.2071, 0.7294], ["Y", 0.3404, 0.9505, 0.7565], ["Y", 0.0717, 0.3366, 0.823], ["Hf", 0.9333, 0.0096, 0.8722], ["Y", 0.9963, 0.2008, 0.7493], ["O", 0.8321, 0.6275, 0.9636], ["O", 0.3702, 0.1546, 0.6805], ["O", 0.8517, 0.1788, 0.6283], ["O", 0.2954, 0.0726, 0.8487], ["O", 0.5566, 0.5307, 0.8455], ["N", 0.42, 0.3036, 0.8945], ["Y", 0.0151, 0.1795, 0.6591], ["O", 0.5572, 0.5854, 0.7894], ["O", 0.1711, 0.7427, 0.8533], ["O", 0.8885, 0.3245, 0.9232], ["O", 0.3298, 0.9999, 0.9086], ["O", 0.0036, 0.0103, 0.6307], ["O", 0.333, 0.1475, 0.6255], ["N", 0.2701, 0.704, 0.7301], ["Y", 0.5935, 0.2042, 0.7112], ["O", 0.1552, 0.9209, 0.7305], ["Y", 0.7417, 0.6149, 0.8147], ["O", 0.7039, 0.4238, 0.7933], ["Y", 0.3352, 0.8917, 0.8278], ["O", 0.9967, 0.5973, 0.7565], ["O", 0.1757, 0.8625, 0.9594], ["O", 0.4886, 0.514, 0.6772], ["O", 0.6664, 0.3277, 0.9614], ["Y", 0.6638, 0.0021, 0.6478], ["Y", 0.2578, 0.1568, 0.7182], ["O", 0.2324, 0.5147, 0.7988], ["Hf", 0.219, 0.1307, 0.8106], ["O", 0.9085, 0.2377, 0.7902], ["Y", 0.6432, 0.5378, 0.709], ["O", 0.312, 0.6533, 0.9589], ["O", 0.0151, 0.5193, 0.9656], ["Hf", 0.2453, 0.3112, 0.8849], ["N", 0.1282, 0.2454, 0.7001], ["Hf", 0.3984, 0.8209, 0.6987], ["O", 0.3278, 0.6556, 0.6235], ["O", 0.6432, 0.2984, 0.8778], ["O", 0.5123, 0.9675, 0.7292], ["Hf", 0.3502, 0.002, 0.6512], ["O", 0.8127, 0.5801, 0.8548], ["O", 0.9026, 0.8191, 0.7999], ["Hf", 0.5801, 0.8743, 0.8655], ["Hf", 0.4358, 0.1318, 0.8779], ["Hf", 0.4159, 0.5523, 0.8194], ["N", 0.7602, 0.9013, 0.8463], ["Y", 0.8156, 0.7572, 0.9332], ["O", 0.8355, 0.0128, 0.6768], ["Y", 0.7161, 0.9806, 0.7185], ["O", 0.4354, 0.1713, 0.7425], ["O", 0.4893, 0.9946, 0.6237], ["N", 0.6823, 0.8493, 0.9529], ["N", 0.4335, 0.7322, 0.8397], ["O", 0.5285, 0.0226, 0.8579], ["Hf", 0.1805, 0.6072, 0.7663], ["O", 0.652, 0.3414, 0.625], ["Y", 0.1671, 0.0374, 0.9324], ["Y", 0.4808, 0.338, 0.6505], ["O", 0.281, 0.4769, 0.908], ["Y", 0.8741, 0.0839, 0.9375], ["O", 0.2656, 0.4321, 0.8512], ["Y", 0.4895, 0.6656, 0.9326], ["O", 0.8135, 0.5493, 0.9097], ["O", 0.4398, 0.7809, 0.8996], ["N", 0.3121, 0.1877, 0.9608], ["Y", 0.0619, 0.7041, 0.7105], ["O", 0.3363, 0.0495, 0.7962], ["N", 0.0516, 0.1235, 0.8377], ["O", 0.4965, 0.5152, 0.9618], ["O", 0.855, 0.7056, 0.6932], ["O", 0.1194, 0.6285, 0.909], ["N", 0.0099, 0.2429, 0.9687], ["Y", 0.5021, 0.3679, 0.7711], ["O", 0.8383, 0.6628, 0.6276], ["Y", 0.1138, 0.4305, 0.939], ["O", 0.6563, 0.3884, 0.6808], ["Y", 0.2471, 0.6085, 0.8715], ["O", 0.6835, 0.4096, 0.7371], ["Y", 0.8587, 0.9928, 0.8052], ["O", 0.1947, 0.8314, 0.6251], ["N", 0.2423, 0.8305, 0.6773], ["Y", 0.9954, 0.6904, 0.8793], ["O", 0.9726, 0.9616, 0.9573], ["O", 0.0167, 0.5545, 0.6772], ["O", 0.786, 0.0534, 0.8923], ["O", 0.4613, 0.4901, 0.6233], ["O", 0.1204, 0.4244, 0.7457], ["Hf", 0.8449, 0.467, 0.9437], ["Y", 0.9757, 0.8836, 0.7584], ["O", 0.3028, 0.6159, 0.6748], ["Y", 0.8461, 0.8262, 0.6549], ["N", 0.6532, 0.8065, 0.6301], ["Y", 0.8325, 0.4873, 0.6501], ["O", 0.0146, 0.5154, 0.6238], ["O", 0.3465, 0.3298, 0.8062], ["O", 0.0038, 0.4085, 0.8586], ["N", 0.0719, 0.1612, 0.9049], ["O", 0.6264, 0.6263, 0.9055], ["N", 0.1109, 0.1042, 0.7732], ["N", 0.8293, 0.9579, 0.7517], ["O", 0.2795, 0.787, 0.7878], ["Hf", 0.1754, 0.6609, 0.6489], ["O", 0.5255, 0.0319, 0.6765], ["Y", 0.4891, 0.3419, 0.9412], ["Y", 0.2841, 0.8031, 0.9305], ["Y", 0.8203, 0.266, 0.8805], ["O", 0.9642, 0.8648, 0.8954], ["O", 0.5648, 0.8027, 0.6849]]}, "structure_after_r2scan": {"lattice_angstrom": [[9.567, 5.524, 0.0], [-9.567, 5.524, 0.0], [0.0, 0.0, 47.776]], "sites_fractional": [["Ga", 0.0029, 0.5053, 0.5866], ["Ga", 0.1703, 0.8352, 0.5874], ["Ga", 0.9999, 0.9995, 0.5901], ["Ga", 0.1698, 0.3364, 0.5789], ["Ga", 0.3346, 0.6701, 0.585], ["Ga", 0.336, 0.1649, 0.5877], ["Ga", 0.4999, 0.5004, 0.5858], ["Ga", 0.6665, 0.8289, 0.5897], ["Ga", 0.4997, 0.9998, 0.5855], ["Ga", 0.6669, 0.3352, 0.588], ["Ga", 0.8345, 0.6662, 0.5882], ["Ga", 0.8363, 0.1693, 0.5886], ["N", 0.1683, 0.6693, 0.5726], ["N", 0.3339, 0.001, 0.5728], ["N", 0.1671, 0.1661, 0.5748], ["N", 0.3349, 0.5032, 0.5718], ["N", 0.504, 0.8342, 0.5733], ["N", 0.4989, 0.3327, 0.5736], ["N", 0.6685, 0.6659, 0.5738], ["N", 0.8344, 0.0001, 0.5752], ["N", 0.6702, 0.1695, 0.5743], ["N", 0.8344, 0.5008, 0.5737], ["N", 0.0023, 0.8359, 0.575], ["N", 0.0012, 0.3357, 0.5737], ["Ga", 0.1667, 0.6675, 0.5325], ["Ga", 0.3332, 0.9996, 0.5326], ["Ga", 0.1664, 0.1636, 0.5327], ["Ga", 0.3355, 0.5023, 0.5313], ["Ga", 0.5018, 0.834, 0.5329], ["Ga", 0.5002, 0.333, 0.5331], ["Ga", 0.6678, 0.6676, 0.5333], ["Ga", 0.8331, 0.9994, 0.5341], ["Ga", 0.6674, 0.1676, 0.5334], ["Ga", 0.8328, 0.5004, 0.5332], ["Ga", 0.0001, 0.8335, 0.5339], ["Ga", 0.9975, 0.3335, 0.5322], ["N", 0.0, 0.5, 0.5195], ["N", 0.1667, 0.8333, 0.5195], ["N", 0.0, 0.0, 0.5195], ["N", 0.1667, 0.3333, 0.5195], ["N", 0.3333, 0.6667, 0.5195], ["N", 0.3333, 0.1667, 0.5195], ["N", 0.5, 0.5, 0.5195], ["N", 0.6667, 0.8333, 0.5195], ["N", 0.5, 0.0, 0.5195], ["N", 0.6667, 0.3333, 0.5195], ["N", 0.8333, 0.6667, 0.5195], ["N", 0.8333, 0.1667, 0.5195], ["Ga", 0.0, 0.5, 0.4786], ["Ga", 0.1667, 0.8333, 0.4786], ["Ga", 0.0, 0.0, 0.4786], ["Ga", 0.1667, 0.3333, 0.4786], ["Ga", 0.3333, 0.6667, 0.4786], ["Ga", 0.3333, 0.1667, 0.4786], ["Ga", 0.5, 0.5, 0.4786], ["Ga", 0.6667, 0.8333, 0.4786], ["Ga", 0.5, 0.0, 0.4786], ["Ga", 0.6667, 0.3333, 0.4786], ["Ga", 0.8333, 0.6667, 0.4786], ["Ga", 0.8333, 0.1667, 0.4786], ["N", 0.1667, 0.6667, 0.4652], ["N", 0.3333, 1.0, 0.4652], ["N", 0.1667, 0.1667, 0.4652], ["N", 0.3333, 0.5, 0.4652], ["N", 0.5, 0.8333, 0.4652], ["N", 0.5, 0.3333, 0.4652], ["N", 0.6667, 0.6667, 0.4652], ["N", 0.8333, 1.0, 0.4652], ["N", 0.6667, 0.1667, 0.4652], ["N", 0.8333, 0.5, 0.4652], ["N", 0.0, 0.8333, 0.4652], ["N", 1.0, 0.3333, 0.4652], ["Ga", 0.1667, 0.6667, 0.4242], ["Ga", 0.3333, 1.0, 0.4242], ["Ga", 0.1667, 0.1667, 0.4242], ["Ga", 0.3333, 0.5, 0.4242], ["Ga", 0.5, 0.8333, 0.4242], ["Ga", 0.5, 0.3333, 0.4242], ["Ga", 0.6667, 0.6667, 0.4242], ["Ga", 0.8333, 1.0, 0.4242], ["Ga", 0.6667, 0.1667, 0.4242], ["Ga", 0.8333, 0.5, 0.4242], ["Ga", 0.0, 0.8333, 0.4242], ["Ga", 1.0, 0.3333, 0.4242], ["N", 0.0, 0.5, 0.4108], ["N", 0.1667, 0.8333, 0.4108], ["N", 0.0, 0.0, 0.4108], ["N", 0.1667, 0.3333, 0.4108], ["N", 0.3333, 0.6667, 0.4108], ["N", 0.3333, 0.1667, 0.4108], ["N", 0.5, 0.5, 0.4108], ["N", 0.6667, 0.8333, 0.4108], ["N", 0.5, 0.0, 0.4108], ["N", 0.6667, 0.3333, 0.4108], ["N", 0.8333, 0.6667, 0.4108], ["N", 0.8333, 0.1667, 0.4108], ["Ga", 0.0, 0.5, 0.3698], ["Ga", 0.1667, 0.8333, 0.3698], ["Ga", 0.0, 0.0, 0.3698], ["Ga", 0.1667, 0.3333, 0.3698], ["Ga", 0.3333, 0.6667, 0.3698], ["Ga", 0.3333, 0.1667, 0.3698], ["Ga", 0.5, 0.5, 0.3698], ["Ga", 0.6667, 0.8333, 0.3698], ["Ga", 0.5, 0.0, 0.3698], ["Ga", 0.6667, 0.3333, 0.3698], ["Ga", 0.8333, 0.6667, 0.3698], ["Ga", 0.8333, 0.1667, 0.3698], ["N", 0.1667, 0.6667, 0.3564], ["N", 0.3333, 1.0, 0.3564], ["N", 0.1667, 0.1667, 0.3564], ["N", 0.3333, 0.5, 0.3564], ["N", 0.5, 0.8333, 0.3564], ["N", 0.5, 0.3333, 0.3564], ["N", 0.6667, 0.6667, 0.3564], ["N", 0.8333, 1.0, 0.3564], ["N", 0.6667, 0.1667, 0.3564], ["N", 0.8333, 0.5, 0.3564], ["N", 0.0, 0.8333, 0.3564], ["N", 1.0, 0.3333, 0.3564], ["H", 0.3333, 1.0, 0.3351], ["H", 0.1667, 0.1667, 0.3351], ["H", 0.3333, 0.5, 0.3351], ["H", 0.5, 0.8333, 0.3351], ["H", 0.6667, 0.6667, 0.3351], ["H", 0.6667, 0.1667, 0.3351], ["H", 0.8333, 0.5, 0.3351], ["H", 0.0, 0.8333, 0.3351], ["H", 1.0, 0.3333, 0.3351], ["Ga", 0.0027, 0.5042, 0.0032], ["Ga", 0.1642, 0.8365, 0.9983], ["Ga", 0.995, 0.9981, 0.9974], ["Ga", 0.146, 0.3169, 0.0003], ["Ga", 0.3262, 0.6619, 0.9989], ["Ga", 0.3285, 0.1686, 0.9986], ["Ga", 0.497, 0.5005, 0.9999], ["Ga", 0.6682, 0.833, 0.9945], ["Ga", 0.5014, 0.9988, 0.0067], ["Ga", 0.665, 0.3319, 0.001], ["Ga", 0.832, 0.662, 0.0014], ["Ga", 0.8579, 0.1791, 0.001], ["N", 0.1688, 0.6742, 0.0136], ["N", 0.3346, 0.0023, 0.0131], ["N", 0.1603, 0.1594, 0.0141], ["N", 0.3233, 0.4921, 0.0118], ["N", 0.499, 0.8285, 0.0121], ["N", 0.4997, 0.3337, 0.0134], ["N", 0.6656, 0.668, 0.0127], ["N", 0.8299, 0.9975, 0.0127], ["N", 0.674, 0.1665, 0.012], ["N", 0.8309, 0.4959, 0.0148], ["N", 0.9983, 0.8329, 0.013], ["N", 0.0026, 0.3445, 0.0181], ["Ga", 0.1676, 0.6684, 0.0542], ["Ga", 0.3312, 0.0004, 0.0544], ["Ga", 0.165, 0.1651, 0.0541], ["Ga", 0.3309, 0.4979, 0.0533], ["Ga", 0.5006, 0.8303, 0.0541], ["Ga", 0.4994, 0.3336, 0.054], ["Ga", 0.6667, 0.6676, 0.0535], ["Ga", 0.833, 0.9984, 0.0533], ["Ga", 0.67, 0.1686, 0.0546], ["Ga", 0.8332, 0.4998, 0.055], ["Ga", 0.0001, 0.8341, 0.0537], ["Ga", 0.0007, 0.3347, 0.0567], ["N", 0.0, 0.5, 0.0678], ["N", 0.1667, 0.8333, 0.0678], ["N", 0.0, 0.0, 0.0678], ["N", 0.1667, 0.3333, 0.0678], ["N", 0.3333, 0.6667, 0.0678], ["N", 0.3333, 0.1667, 0.0678], ["N", 0.5, 0.5, 0.0678], ["N", 0.6667, 0.8333, 0.0678], ["N", 0.5, 0.0, 0.0678], ["N", 0.6667, 0.3333, 0.0678], ["N", 0.8333, 0.6667, 0.0678], ["N", 0.8333, 0.1667, 0.0678], ["Ga", 0.0, 0.5, 0.1087], ["Ga", 0.1667, 0.8333, 0.1087], ["Ga", 0.0, 0.0, 0.1087], ["Ga", 0.1667, 0.3333, 0.1087], ["Ga", 0.3333, 0.6667, 0.1087], ["Ga", 0.3333, 0.1667, 0.1087], ["Ga", 0.5, 0.5, 0.1087], ["Ga", 0.6667, 0.8333, 0.1087], ["Ga", 0.5, 0.0, 0.1087], ["Ga", 0.6667, 0.3333, 0.1087], ["Ga", 0.8333, 0.6667, 0.1087], ["Ga", 0.8333, 0.1667, 0.1087], ["N", 0.1667, 0.6667, 0.1221], ["N", 0.3333, 1.0, 0.1221], ["N", 0.1667, 0.1667, 0.1221], ["N", 0.3333, 0.5, 0.1221], ["N", 0.5, 0.8333, 0.1221], ["N", 0.5, 0.3333, 0.1221], ["N", 0.6667, 0.6667, 0.1221], ["N", 0.8333, 1.0, 0.1221], ["N", 0.6667, 0.1667, 0.1221], ["N", 0.8333, 0.5, 0.1221], ["N", 0.0, 0.8333, 0.1221], ["N", 1.0, 0.3333, 0.1221], ["Ga", 0.1667, 0.6667, 0.1631], ["Ga", 0.3333, 1.0, 0.1631], ["Ga", 0.1667, 0.1667, 0.1631], ["Ga", 0.3333, 0.5, 0.1631], ["Ga", 0.5, 0.8333, 0.1631], ["Ga", 0.5, 0.3333, 0.1631], ["Ga", 0.6667, 0.6667, 0.1631], ["Ga", 0.8333, 1.0, 0.1631], ["Ga", 0.6667, 0.1667, 0.1631], ["Ga", 0.8333, 0.5, 0.1631], ["Ga", 0.0, 0.8333, 0.1631], ["Ga", 1.0, 0.3333, 0.1631], ["N", 0.0, 0.5, 0.1765], ["N", 0.1667, 0.8333, 0.1765], ["N", 0.0, 0.0, 0.1765], ["N", 0.1667, 0.3333, 0.1765], ["N", 0.3333, 0.6667, 0.1765], ["N", 0.3333, 0.1667, 0.1765], ["N", 0.5, 0.5, 0.1765], ["N", 0.6667, 0.8333, 0.1765], ["N", 0.5, 0.0, 0.1765], ["N", 0.6667, 0.3333, 0.1765], ["N", 0.8333, 0.6667, 0.1765], ["N", 0.8333, 0.1667, 0.1765], ["Ga", 0.0, 0.5, 0.2174], ["Ga", 0.1667, 0.8333, 0.2174], ["Ga", 0.0, 0.0, 0.2174], ["Ga", 0.1667, 0.3333, 0.2174], ["Ga", 0.3333, 0.6667, 0.2174], ["Ga", 0.3333, 0.1667, 0.2174], ["Ga", 0.5, 0.5, 0.2174], ["Ga", 0.6667, 0.8333, 0.2174], ["Ga", 0.5, 0.0, 0.2174], ["Ga", 0.6667, 0.3333, 0.2174], ["Ga", 0.8333, 0.6667, 0.2174], ["Ga", 0.8333, 0.1667, 0.2174], ["N", 0.1667, 0.6667, 0.2308], ["N", 0.3333, 1.0, 0.2308], ["N", 0.1667, 0.1667, 0.2308], ["N", 0.3333, 0.5, 0.2308], ["N", 0.5, 0.8333, 0.2308], ["N", 0.5, 0.3333, 0.2308], ["N", 0.6667, 0.6667, 0.2308], ["N", 0.8333, 1.0, 0.2308], ["N", 0.6667, 0.1667, 0.2308], ["N", 0.8333, 0.5, 0.2308], ["N", 0.0, 0.8333, 0.2308], ["N", 1.0, 0.3333, 0.2308], ["H", 0.3333, 1.0, 0.2522], ["H", 0.1667, 0.1667, 0.2522], ["H", 0.3333, 0.5, 0.2522], ["H", 0.5, 0.8333, 0.2522], ["H", 0.6667, 0.6667, 0.2522], ["H", 0.6667, 0.1667, 0.2522], ["H", 0.8333, 0.5, 0.2522], ["H", 0.0, 0.8333, 0.2522], ["H", 1.0, 0.3333, 0.2522], ["Hf", 0.4807, 0.6523, 0.6489], ["Y", 0.2816, 0.4687, 0.7084], ["Y", 0.8241, 0.3925, 0.7661], ["O", 0.4205, 0.4065, 0.7289], ["Hf", 0.6267, 0.4813, 0.8797], ["O", 0.7946, 0.2158, 0.7311], ["Y", 0.3358, 0.9414, 0.7557], ["Y", 0.0647, 0.3167, 0.824], ["Hf", 0.9371, 0.0106, 0.876], ["Y", 0.9902, 0.2147, 0.7556], ["O", 0.8364, 0.6225, 0.9639], ["O", 0.3874, 0.1597, 0.6808], ["O", 0.8554, 0.1817, 0.6271], ["O", 0.3292, 0.0652, 0.8441], ["O", 0.5486, 0.5271, 0.8465], ["N", 0.4039, 0.2909, 0.8933], ["Y", 0.0241, 0.1833, 0.6554], ["O", 0.5485, 0.5853, 0.7902], ["O", 0.1605, 0.725, 0.8529], ["O", 0.8678, 0.3027, 0.9234], ["O", 0.312, 0.9848, 0.9074], ["O", 0.0062, 0.0091, 0.629], ["O", 0.3389, 0.1532, 0.626], ["N", 0.27, 0.7183, 0.7297], ["Y", 0.5962, 0.2069, 0.713], ["O", 0.1531, 0.9318, 0.7307], ["Y", 0.7266, 0.5998, 0.8158], ["O", 0.686, 0.4121, 0.7943], ["Y", 0.3244, 0.868, 0.8273], ["O", 0.0098, 0.5997, 0.7574], ["O", 0.1732, 0.8583, 0.9602], ["O", 0.501, 0.526, 0.6766], ["O", 0.6655, 0.3273, 0.9613], ["Y", 0.6716, 0.0087, 0.6482], ["Y", 0.2674, 0.163, 0.7148], ["O", 0.223, 0.5062, 0.8006], ["Hf", 0.2155, 0.1279, 0.8167], ["O", 0.9075, 0.2768, 0.7901], ["Y", 0.6501, 0.5432, 0.7088], ["O", 0.3146, 0.6587, 0.9599], ["O", 0.0092, 0.4996, 0.9646], ["Hf", 0.2266, 0.2949, 0.8838], ["N", 0.1583, 0.258, 0.6924], ["Hf", 0.4079, 0.828, 0.6987], ["O", 0.3285, 0.6555, 0.6232], ["O", 0.6351, 0.2947, 0.8859], ["O", 0.5222, 0.9741, 0.7295], ["Hf", 0.36, 0.0078, 0.6512], ["O", 0.8021, 0.5663, 0.8555], ["O", 0.8718, 0.8015, 0.7992], ["Hf", 0.5857, 0.8743, 0.8679], ["Hf", 0.4328, 0.1248, 0.8792], ["Hf", 0.4077, 0.5515, 0.8207], ["N", 0.7723, 0.9292, 0.8471], ["Y", 0.8071, 0.7457, 0.9339], ["O", 0.8477, 0.0226, 0.676], ["Y", 0.7319, 0.9934, 0.7179], ["O", 0.4305, 0.1671, 0.7451], ["O", 0.4965, 0.9978, 0.6237], ["N", 0.6736, 0.8401, 0.9547], ["N", 0.4356, 0.7371, 0.8408], ["O", 0.555, 0.0364, 0.863], ["Hf", 0.1908, 0.6038, 0.7658], ["O", 0.6614, 0.3546, 0.6257], ["Y", 0.1598, 0.0302, 0.9334], ["Y", 0.4872, 0.3441, 0.6509], ["O", 0.2726, 0.471, 0.9085], ["Y", 0.8551, 0.0647, 0.9406], ["O", 0.2616, 0.4369, 0.8517], ["Y", 0.4793, 0.657, 0.9335], ["O", 0.8087, 0.5539, 0.9105], ["O", 0.432, 0.775, 0.9008], ["N", 0.3147, 0.1815, 0.9606], ["Y", 0.0695, 0.7133, 0.7111], ["O", 0.2225, 0.9763, 0.7925], ["N", 0.1033, 0.1434, 0.8512], ["O", 0.4997, 0.5093, 0.9616], ["O", 0.8557, 0.6903, 0.6879], ["O", 0.1029, 0.614, 0.9094], ["N", 0.0029, 0.2266, 0.9706], ["Y", 0.4967, 0.3728, 0.7703], ["O", 0.8414, 0.6707, 0.6267], ["Y", 0.0915, 0.394, 0.9361], ["O", 0.6592, 0.3893, 0.6817], ["Y", 0.2478, 0.6049, 0.8737], ["O", 0.6808, 0.4145, 0.7378], ["Y", 0.8154, 0.9592, 0.8018], ["O", 0.1999, 0.8368, 0.6253], ["N", 0.2505, 0.8389, 0.6776], ["Y", 0.9865, 0.6807, 0.8796], ["O", 0.9653, 0.949, 0.9585], ["O", 0.0275, 0.5612, 0.6781], ["O", 0.7682, 0.0222, 0.8972], ["O", 0.4617, 0.4928, 0.6232], ["O", 0.1535, 0.4276, 0.7451], ["Hf", 0.8436, 0.4593, 0.9421], ["Y", 0.0159, 0.9184, 0.7667], ["O", 0.3144, 0.6293, 0.6747], ["Y", 0.8484, 0.8303, 0.6542], ["N", 0.6569, 0.8126, 0.6293], ["Y", 0.8395, 0.5058, 0.6528], ["O", 0.0153, 0.5228, 0.6245], ["O", 0.3495, 0.3192, 0.8064], ["O", 0.9787, 0.3612, 0.8605], ["N", 0.0601, 0.1623, 0.9095], ["O", 0.6157, 0.6191, 0.9057], ["N", 0.0578, 0.1178, 0.7906], ["N", 0.8481, 0.9702, 0.7509], ["O", 0.3169, 0.7868, 0.7862], ["Hf", 0.1801, 0.6665, 0.6493], ["O", 0.535, 0.0382, 0.6769], ["Y", 0.4864, 0.3346, 0.9398], ["Y", 0.2716, 0.7906, 0.9308], ["Y", 0.7873, 0.2253, 0.8805], ["O", 0.9604, 0.8593, 0.8967], ["O", 0.5775, 0.8116, 0.6844]]}, "definitions": "The barrier for holes is the channel's valence edge less the insulator's, and that for electrons is the insulator's conduction edge less the channel's. By our own rule, the glass's valence edge passes over one filled level for every 20 anions, which in oxides usually puts it 0.2 to 0.7 eV under the highest, and with nitrogen can put it further. Its conduction edge passes over up to as many empty levels that are spread over fewer than ten atoms.", "run_times": ["r²SCAN and HSE06 on the channel's crystal (4 atoms): 11 s on 16 vCPUs (Intel Xeon).", "melt, quench and vibrations of the glass with PET-MAD, 6 runs (100 atoms): 1,545 to 2,049 s each on 4 vCPUs (AMD EPYC).", "r²SCAN relaxation of the glass in the DFT code, 6 runs (100 atoms): 131 to 316 s each on 16 vCPUs (AMD EPYC, Intel Xeon).", "levels of the glass in the DFT code, once with HSE06 and twice with dielectric-dependent PBE0, 6 runs (100 atoms): 417 to 570 s each on 16 vCPUs (Intel Xeon).", "melt and quench of the insulator on the channel with PET-MAD, 10 runs (284 atoms): 1,032 to 2,130 s each on 16 vCPUs (AMD EPYC, Intel Xeon).", "r²SCAN relaxation of the stack in the DFT code, 10 runs (374 atoms): 495 to 1,016 s each on 16 vCPUs (AMD EPYC, Intel Xeon)."]}